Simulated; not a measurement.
{"formula": "WRu3", "space_group": "P-6m2", "property": "lattice thermal conductivity", "of": {"temperature_K": 600}, "method": {"name": "the phonons' Boltzmann equation with three-phonon, four-phonon and isotope scattering but none by electrons, and wave-like tunnelling between branches, on forces from r²SCAN", "program": "The DFT code, phono3py 4.13 and FourPhonon 1.3, with our own scripts for the force constants", "known_error": "In our test on six metals, against the lattice's part in published calculations that have the electrons' scattering, three came within 15% and three were about 2 to 4 times too high, and four carbides and nitrides that we checked for their high values were 4 to 9 times too high."}, "notes": ["The conductivity is the ordered model's. Scattering by disorder is left out, so the disordered alloy's may be several times lower, above all where it mixes unlike masses.", "The conductivity is a mean over directions, for the perfect lattice as it is at 0 K, whether or not that survives to this temperature.", "The force constants were fitted to the forces in 108 randomly displaced supercells, without the long-range forces of Born charges, which need a gap.", "In r²SCAN the crystal has no gap, or one of under 0.1 eV. Heat that electrons carry, which is most of a good metal's, is left out, and so is their scattering of phonons. In our test, InAs, InSb and black phosphorus, whose calculated gaps are under 0.1 eV, came within 13% of their measured conductivities. Cu, TiC and θ-TaN came within 15% of the lattice's part in published calculations that have that scattering, but W was 4 times as high. Al was about 2 to 3.5 times as high as published even without it. TiN, HfN, TaC and NbC, which were checked for their high values, were 4 to 9 times as high as published lattice parts.", "The strongest bonds set the cubic forces' share, which says little of a loosely held atom.", "The carriers' medians are weighted by the heat that each mode carries, and that of the free path needn't be the product of the other two. These medians follow whichever modes still carry the heat, so more scattering can raise them.", "The carriers' speed along a direction is only its part that way, and the figures that name no direction are of the mean.", "Branches are counted from the lowest at each wavevector.", "The phonons' mesh has 3,703 wavevectors, and a listed mode's share of the heat is that of all its equivalent wavevectors together. The modes nearest Γ also stand for the longer waves that the mesh misses, so their shares, and those of the lowest frequencies, depend on the mesh.", "Tunnelling between branches is in the conductivity, and is left out of the shares of the heat and of the medians. Tunnelling isn't calculated again for any figure in grains, with one isotope or without four-phonon scattering.", "The grains' walls are taken to scatter every phonon.", "The heat capacity and the diffusivity too are the vibrations' alone.", "The supercells' electrons are smeared by 0.2 eV, which weakens any anomaly that comes from the Fermi surface.", "Wavevectors q are in the reciprocal axes of the conventional cell.", "The values leave out spin–orbit coupling."], "caution": "The crystal's structure or ground state is in some doubt; see the notes after the results.", "structure": {"cell": {"a": 2.737, "c": 8.707}, "sites": [["W", "1a", 0, 0, 0], ["Ru", "1b", 0, 0, 0.5], ["Ru", "2h", "1/3", "2/3", 0.2563]], "relaxed_in": "r²SCAN", "starting_structure": "an ordered model of a disordered alloy, made by putting other elements into a structure from the Materials Project or the Crystallography Open Database and relaxing it with the learned potential PET-OMat"}, "values": {"conductivity_W_per_m_K": 8.9, "conductivity_by_axis_W_per_m_K": {"a": 11, "b": 11, "c": 4.8}, "isotopically_pure_conductivity_W_per_m_K": 9.7, "conductivity_in_100_nm_grains_W_per_m_K": 7.5, "lattice_thermal_diffusivity_mm2_per_s": 3.1, "isochoric_heat_capacity_MJ_per_m3_K": 2.89, "heat_carriers": {"median_free_path_nm": 13, "median_speed_km_per_s": 2.1, "median_lifetime_ps": 5.8, "percent_of_heat_capacity_that_carries_half_the_heat": 8.1}, "heat_carriers_along_the_best_direction": {"median_speed_km_per_s": 1.7, "median_lifetime_ps": 5.8, "percent_of_heat_capacity_that_carries_half_the_heat": 5.4}, "heat_carriers_along_the_worst_direction": {"median_speed_km_per_s": 1.7, "median_lifetime_ps": 5.7, "percent_of_heat_capacity_that_carries_half_the_heat": 1.2}, "frequency_below_which_heat_is_carried_cm-1": {"50%": 125, "90%": 184}, "percent_of_heat_by_frequency_cm-1": {"0 to 40": 9, "40 to 60": 6, "60 to 80": 7, "80 to 100": 9, "100 to 120": 15, "120 to 140": 14, "140 to 160": 16, "160 to 180": 13, "180 to 200": 8, "over 200": 4}, "percent_of_heat_by_branch": {"1": 10, "2": 17, "3": 16, "4": 12, "5": 13, "6": 9, "7 to 12": 22}, "modes_that_carry_the_most_heat": [{"branch": 3, "at": "q = (1/23, 0, 1/7)", "equivalent_wavevectors": 12, "frequency_cm-1": 49, "speed_km_per_s": 5.8, "lifetime_ps": 15, "percent_of_heat": 2.1}, {"branch": 3, "at": "q = (1/23, 0, 0)", "equivalent_wavevectors": 6, "frequency_cm-1": 37, "speed_km_per_s": 5.8, "lifetime_ps": 24, "percent_of_heat": 2.0}, {"branch": 2, "at": "q = (1/23, 0, 0)", "equivalent_wavevectors": 6, "frequency_cm-1": 20, "speed_km_per_s": 3.3, "lifetime_ps": 44, "percent_of_heat": 1.2}, {"branch": 2, "at": "q = (1/23, 0, 1/7)", "equivalent_wavevectors": 12, "frequency_cm-1": 29, "speed_km_per_s": 3.4, "lifetime_ps": 24, "percent_of_heat": 1.2}, {"branch": 3, "at": "q = (1/23, 1/23, 1/7)", "equivalent_wavevectors": 12, "frequency_cm-1": 69, "speed_km_per_s": 4.9, "lifetime_ps": 9.8, "percent_of_heat": 0.8}, {"branch": 5, "at": "q = (2/23, 1/23, 2/7)", "equivalent_wavevectors": 24, "frequency_cm-1": 114, "speed_km_per_s": 4.0, "lifetime_ps": 7.7, "percent_of_heat": 0.8}, {"branch": 1, "at": "q = (1/23, 0, 1/7)", "equivalent_wavevectors": 12, "frequency_cm-1": 25, "speed_km_per_s": 3.0, "lifetime_ps": 20, "percent_of_heat": 0.7}, {"branch": 3, "at": "q = (0, 0, 1/7)", "equivalent_wavevectors": 2, "frequency_cm-1": 35, "speed_km_per_s": 6.3, "lifetime_ps": 23, "percent_of_heat": 0.7}], "heat_capacity_weighted_anharmonic_linewidth_percent_of_frequency": 0.93, "cubic_forces_at_classical_thermal_displacements_percent_of_harmonic": 19, "four_phonon_percent_of_heat_carrying_phonons_scattering": 15, "tunnelling_percent_of_conductivity": 1}, "ground_state": {"method": "r²SCAN", "program": "dft", "energy_above_hull_meV_per_atom": 131, "magnetic_order": "none"}, "notes_on_the_results": {"notes": ["The conductivity would be 24% higher without four-phonon scattering, and 9% lower in the relaxation-time approximation.", "Our own correction for the longest sound waves, which phono3py's mesh samples poorly, gives 4% of the conductivity.", "A separate calculation of its harmonic spectrum, by frozen waves, found no imaginary mode at its own wavevectors.", "The remaining notes are on the crystal's structure and ground state.", "The crystal lies 131 meV per atom above another structure of this formula, one from the Materials Project in space group P6_3/mmc."]}, "run_times": {"this_property": ["Drawing of randomly displaced supercells: 1 s on 4 vCPUs (AMD EPYC).", "r²SCAN single point, 104 runs: from 8 s (16 atoms, 90 k-points) to 74 s (32 atoms, 128 k-points) on 16 vCPUs, summing to 40 min.", "r²SCAN single point, 8 runs (16 atoms): from 25 s (75 k-points) to 37 s (81 k-points) on 4 vCPUs (AMD EPYC), summing to 4.5 min.", "phono3py and FourPhonon, phonon Boltzmann transport with three-phonon scattering and randomly sampled four-phonon processes, after a fit of force constants to given forces (4 atoms, 3,703 three-phonon q-points): 3.2 min on 16 vCPUs (Intel Xeon).", "Together these used 12 vCPU-hours."]}}